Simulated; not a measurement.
{"formula": "K2Sb4O11", "space_group": "C2/m", "property": "band gap", "method": {"name": "HSE06, without phonons or spin–orbit coupling, but for the values that name the coupling", "program": "dft", "known_error": "In our tests on 31 oxides and halides of Zn, Cd, Ga, In, Ge, Sn or Sb, HSE06's gap was nearly always narrower than the measured one, by 0.55 eV on average."}, "notes": ["The change that spin–orbit coupling makes to the gap is from HSE06 made self-consistent with it.", "Coordinates of k are in the reciprocal axes of the conventional cell."], "values": {"band_gap_eV": 3.88, "gap_type": "indirect", "valence_top_at": "zone-boundary point k = (1, 0, −0.5)", "conduction_bottom_at": "Γ", "least_direct_gap_eV": 3.93, "least_direct_gap_at": "Γ", "band_gap_with_spin_orbit_eV": 3.89, "least_direct_gap_with_spin_orbit_eV": 3.93}, "structure": {"cell": {"a": 19.522, "b": 7.572, "c": 7.194, "beta": 94.77}, "sites": [["K", "4i", 0.0132, 0, 0.2623], ["K", "4i", 0.2424, 0, 0.0042], ["Sb", "4i", 0.4244, 0, 0.3842], ["Sb", "4i", 0.4282, 0, 0.9033], ["Sb", "8j", 0.1746, 0.2424, 0.4343], ["O", "4g", 0, 0.3282, 0], ["O", "4i", 0.1615, 0, 0.3534], ["O", "4i", 0.3331, 0, 0.4922], ["O", "4i", 0.3821, 0, 0.1346], ["O", "4i", 0.4765, 0, 0.6557], ["O", "8j", 0.0877, 0.2446, 0.5671], ["O", "8j", 0.1297, 0.3037, 0.1878], ["O", "8j", 0.2355, 0.2116, 0.6674]], "relaxed_in": "r²SCAN", "starting_structure": "a calculated one from the Materials Project"}, "ground_state": {"method": "r²SCAN", "program": "dft", "energy_above_hull_meV_per_atom": 0, "band_gap_eV": 2.84, "band_gap_with_spin_orbit_eV": 2.84, "magnetic_order": "none"}, "run_times": {"this_property": ["HSE06 single point with band energies (34 atoms, 24 k-points, bands at 3 k-points): 45 s on 32 vCPUs (AMD EPYC).", "HSE06 single point with band energies (34 atoms, 9 k-points, bands at 2 k-points): 25 s on 16 vCPUs (AMD EPYC).", "HSE06+SOC single point with band energies (34 atoms, 9 k-points, bands at 2 k-points): 2.1 min on 32 vCPUs (AMD EPYC).", "Together these used 99 vCPU-minutes."]}}